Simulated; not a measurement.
{"formula": "MnPd3Zn2", "space_group": "Cmmm", "property": "magnetic ground state among collinear orders", "method": {"name": "r²SCAN", "program": "dft", "known_error": "On metals of V to Ni other than oxides and halides in our tests, it told rightly whether a magnet has a net moment or is an antiferromagnet in 82 of 96, made strong magnets' net moments 14% too large on average, and gave moments to 13 of 22 that have no magnetic order. Its competing phases and elements may have used any of our builds. Put on one zero, their energies agreed within 0.13 meV per atom in nine of ten, but about one magnetic run in fifty ended in another state."}, "notes": ["The moments are spins alone, and a site's is that within a sphere whose radius is about 0.4 of its atom's shortest bond.", "A label such as Pd1 counts that element's sites, in the structure's order.", "Plain r²SCAN's moments in the antiferromagnetic metals that we tested were about right where the measured ones are large, but 1 to 2 μB too high where those are about 2 μB or less. Plain r²SCAN also gives moments, small or large, to many metals that have no magnetic order."], "caution": "Some of these results are doubtful; see the notes after them.", "values": {"magnetic_order": "antiferromagnetic", "kind_of_order_is_decided_in_this_method": true, "net_moment_μB_per_formula_unit": 0.0, "site_moments_μB": {"Mn": [4.12, -4.12], "Pd1": [0.08, -0.08], "Pd2": [0.04, -0.04]}, "list_of_orders": [{"order": "the ground state's order (spins opposed in all of the Mn–Mn pairs at 2.95 Å, none at 4.05 Å and none at 6.76 Å)", "energy_meV_per_magnetic_atom": -83}, {"order": "spins opposed in all of the Mn–Mn pairs at 2.95 Å, all at 4.05 Å and all at 6.76 Å", "energy_meV_per_magnetic_atom": -56}, {"order": "spins opposed in all of the Mn–Mn pairs at 2.95 Å, all at 4.05 Å and none at 6.76 Å", "energy_meV_per_magnetic_atom": -27}, {"order": "spins opposed in all of the Mn–Mn pairs at 2.95 Å, none at 4.05 Å and all at 6.76 Å", "energy_meV_per_magnetic_atom": -18.7}, {"order": "parallel spins", "energy_meV_per_magnetic_atom": 0}]}, "structure": {"cell": {"a": 4.08, "b": 12.228, "c": 6.84}, "sites": [["Mn", "4i", 0, 0.1679, 0], ["Pd", "4k", 0, 0, 0.2548], ["Pd", "8n", 0, 0.3344, 0.2571], ["Zn", "2b", 0.5, 0, 0], ["Zn", "2c", 0.5, 0, 0.5], ["Zn", "4j", 0, 0.1674, 0.5]], "relaxed_in": "r²SCAN", "starting_structure": "a calculated one from the Alexandria database"}, "ground_state": {"method": "r²SCAN", "program": "dft", "energy_above_hull_meV_per_atom": 6}, "notes_on_the_results": {"notes": ["By their coarse meshes of k-points, the list's energies can be several meV off.", "Spins are opposed in all of the Mn–Mn pairs at 2.86 Å and in none at 4.08 Å. The spins form alternating (100) layers, 2.0 Å apart.", "This is the lowest state found from 12 collinear starts. The list's distances and energies, per Mn, are from rougher runs with fewer k-points, on the structure relaxed from parallel spins. With the two compared states relaxed and with the full k-points, this state lies 91 meV per Mn below parallel spins. The list leaves out further states, from −8.4 up."]}}